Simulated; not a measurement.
{"formula": "Mg2In2Se5", "space_group": "P-3m1", "property": "point defect", "of": {"defect": "In on Mg's site"}, "method": {"name": "HSE06 supercell at one k-point, with the atoms held where r²SCAN+rVV10 left them after a search in PBEsol, and corrected for its size", "program": "VASP 6.6.1, with our DFT code for the band gap and the permittivities, and pydefect 0.10.1 for the correction"}, "notes": ["Charges from +1 to −1 were calculated, in a supercell of 63 atoms whose images lie 10.6 Å apart. There, at one mean-value k-point, away from Γ, VASP relaxed eleven defect structures with PBEsol, and then, with r²SCAN+rVV10, the best at each charge that the defect held. A relaxation stops, often at its first step in the second functional, once it is predicted to gain under 4 meV more in the first or 8 meV in the second, and that gain is counted. One that runs out of steps may have up to 50 meV left. The size correction (after Kumagai and Oba) uses a static permittivity of 9.0 to 13.5 by axis.", "Only the nearest neighbours are listed, so longer bonds may be left out.", "A shallow level's depth isn't the hybrid's own, since the model takes its mass and permittivity from the study in r²SCAN."], "caution": "Some of these results are doubtful; see the notes after them.", "values": {"host_band_gap_eV": 1.45, "stable_charges": [1, 0], "transition_levels": [{"charges": "+1/0", "above_valence_band_eV": 1.43, "below_conduction_band_eV": 0.01, "kind": "shallow donor"}]}, "structure": {"cell": {"a": 4.021, "c": 16.431}, "sites": [["Mg", "2d", "1/3", "2/3", 0.0957], ["In", "2d", "1/3", "2/3", 0.6714], ["Se", "1a", 0, 0, 0], ["Se", "2d", "1/3", "2/3", 0.404], ["Se", "2d", "1/3", "2/3", 0.8233]], "relaxed_in": "r²SCAN+rVV10", "starting_structure": "a calculated one, made by putting other elements into a structure from the Materials Project or the Crystallography Open Database and relaxing it with the learned potential PET-OMat"}, "ground_state": {"method": "r²SCAN+rVV10", "program": "our DFT code", "energy_above_hull_meV_per_atom": 11, "magnetic_order": "none"}, "notes_on_the_results": {"notes": ["VASP then ran HSE06 on two of the defect's structures and on the perfect cell, with the atoms held. Those are the states that were stable in r²SCAN or might become so, and the hybrid hasn't tested any other charge. The valence-band top is the perfect cell's highest level, moved by r²SCAN's step from its k-point to the true top, and the gap of 1.4 eV is HSE06's by our DFT code.", "As the Fermi level rises through the gap, the defect's charge goes from +1 to 0. (+1/0) is shallow: no deeper state of its electron was found, and a hydrogen-like model with a calculated band mass of 0.16 free-electron masses binds it by roughly 0.015 eV. No negative state was found to be stable in the gap.", "Counting from the valence-band top, the study from r²SCAN+rVV10's energies, in the same gap, has (+1/0) shallow, about 0.015 eV from the conduction-band bottom by a hydrogen-like model.", "At a charge of +1, it has 6 Se at 2.72 to 2.81 Å, where Mg had 6 Se at 2.68 to 2.80 Å.", "In HSE06 some of the charge is in a band at a charge of 0, so that state is left out.", "At a charge of −1 the extra electrons spread widely from each of the search's usual starting structures that settled in PBEsol, whose conduction band lies too low. So four distorted starting structures were relaxed again at a k-point where that band lies 0.37 eV higher. The lowest structure that kept those electrons localised was relaxed in r²SCAN+rVV10 at the usual k-point, and kept them there too.", "These further numbers aren't settled. A state at a charge of 0 isn't counted, since some of the charge is in a band. If it is counted, then by HSE06's own states, at +1 and 0, (+1/0) lies 0.85 eV inside the conduction band. The energy of so spread an electron depends on the cell. At its one k-point, the perfect crystal's lowest empty level lies 0.99 eV above the conduction-band bottom, and the electron gains up to 0.08 eV by exchange with itself.", "The remaining notes are on the crystal's structure and ground state.", "At its size, the gap in r²SCAN+rVV10 is typically 20 to 40% too narrow, by our tests, and can be under half the real one."], "on_the_method": {"known_error": "This sort of defect wasn't checked systematically, but donors' levels deeper than 0.1 eV were 0.3 eV from measured ones on average, and anion vacancies' 0.5 eV."}}, "run_times": {"this_property": ["Our DFT code, r²SCAN single point, 2 runs (9 atoms): 5 s (72 k-points) and 7 s (225 k-points) on 4 vCPUs.", "Our DFT code, r²SCAN single point with band energies, 2 runs (9 atoms, 72 k-points): 6 s (bands at 4 k-points) and 10 s (bands at 59 k-points) on 4 vCPUs.", "Our DFT code, HSE06 single point (9 atoms, 98 k-points): 62 s on 16 vCPUs (Intel Xeon).", "Our DFT code, r²SCAN single point with band energies (9 atoms, 98 k-points, bands at 4 k-points): 7 s on 4 vCPUs (Intel Xeon 6975P-C).", "Our DFT code, r²SCAN DFPT Γ-point phonons, permittivity and Born charges with their ground state (9 atoms, 144 k-points, 288-point k-mesh for the density and further k-points of its own for the field's response): 3.3 min on 4 vCPUs (AMD EPYC 9R45).", "pydefect, finite-size charge corrections, 16 runs: 2 to 6 s each on 4 vCPUs, summing to 41 s.", "Its runs, timed or not, include those on the perfect crystal, and the semilocal search for the defect's structures."]}}